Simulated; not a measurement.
{"film": "amorphous In–Zn oxide (In:Zn = 2:1)", "defect": "two H in an oxygen vacancy", "method": "Plane-wave PAW DFT in VASP 6.6.1, with the potentials In_d, Ga_d_GW, Zn, O and H, at 450 eV, in a periodic amorphous cell of about 72 metal atoms, made self-consistent at the one k-point (¼, ¼, ¼). Each run begins with a rough one in PBEsol, which in a charged cell gives a BRMIX warning, as it starts from neutral atoms. Every run is a single point at a structure that r²SCAN relaxed in our DFT code, in a cell that a learned potential had quenched. A defect's structure is a minimum from a search about one site. It needn't be the lowest there, nor its charge the stable one. The cell has one defect for about 100 O, and a uniform background cancels any charge. Its O are matched to the perfect film's by the least movement, which also names any vacant site, and a distance from the defect is from the nearest of that site and its H. r²SCAN and LAK are meta-GGAs, and HSE06 is a screened hybrid. A quadrupole coupling, as NMR sees it, is C_Q = eQV_zz/h, where V_zz is the largest principal value in size of the electric field gradient at the nucleus, with the atoms at rest and no spin. η is that tensor's asymmetry, from 0 to 1, and near 1 the sign of C_Q means little. Q is 2.85783 for ²H, −25.58 for ¹⁷O, 772 for ¹¹⁵In, 107 for ⁷¹Ga and 122 for ⁶⁷Zn, in mb (Pyykkö, Mol. Phys. 116, 1328, 2018), the last good to 8%. The cores are frozen, so their polarisation is left out. The atoms described are any H, any hydroxyl's O, the nearest metal to any H on metal and, where electrons are trapped, the nearby metal or pair of metals whose spheres gain most s electrons in r²SCAN. Beside an H, those must also match the metals that hold the electrons in our DFT code. If that leaves no O or no metal, the most changed one is added, which is that within 4 Å whose 1s level the defect moves most, up or down. In, Ga and Zn count as bonded to O within 2.65, 2.35 and 2.5 Å, and to H within 2.45, 2.2 and 2.25, and H to O within 1.3.", "film's_making": "The film is modelled by 8 cubic, periodic and stoichiometric cells of 168 atoms, with no surface and no hydrogen of their own. A learned potential cooled each from a melt, at 30 K/ps from 1,900 to 700 K, at no pressure. Most compositions were cooled more slowly, but those like this one then tend to crystallise. r²SCAN relaxed the cells to zero pressure, though a cube keeps a shear stress of about 1 GPa, and aged them: it put a vacancy (neutral, and +2) or a proton at each O, or a hydride beside each metal atom, relaxed, undid that and relaxed again, and kept any form that was over 0.04 eV lower with no O–O or metal–metal bond. A wider search can still find lower ones. A sputtered or ALD film isn't made so, and its structure may differ.", "known_errors": "Against PySCF's r²SCAN with all electrons in 11 small molecules, the gradients at In, Ga and Zn were on average 10 to 12% too small with the usual potentials, and 2 to 4% with semicore ones, which free the next s and p shells. With either they were about 4% too small at O, and 3% too large at H. In four cells of amorphous InGaZnO₄, semicore potentials raised In's by 10%, Ga's by 9% and Zn's by 4%. No value here is corrected for that. In five defects' cells with the usual potentials, a cutoff of 600 eV or four k-points moved an element's in r²SCAN by under 1% on average. No larger cell was tried, and no second code has repeated a film.", "lab_check": "Against seven measured couplings of Zn, Ga and O in crystalline oxides and hydroxides, r²SCAN's median miss was 20%, which misses our bar of 15%, LAK's 20% and HSE06's 18%. r²SCAN's were 20 to 26% too small at three Ga, 43% at the one Zn, and up to 17% too large at three O. With semicore potentials, which we tried afterwards, its median miss was 18%. We found none at In or H, or in a film.", "series": "Quadrupole couplings: pairs of H in oxygen vacancies in amorphous In–Zn oxide (In:Zn = 2:1)", "cell": {"name": "cell 7, site 147", "atoms_with_no_defect": "In48 Zn24 O96", "side_Å": 13.01, "film's_density_g/cm³": 6.48}, "charge": "+2", "hydrogen_is": "one H on metal and a hydroxyl", "metals_about_the_vacant_site_in_the_perfect_film": "In3Zn", "atoms_within_4_Å_of_the_defect_or_described_below,_by_their_numbers_in_this_cell,_xyz_in_Å": "the vacant site: -0.01 -0.02 -0.17; H 167: 0.00 0.00 0.00; H 168: 2.20 0.72 -0.49; O 89: 2.58 1.41 0.07; In 9: -1.60 0.72 0.92; In 11: 0.82 -1.74 0.79; O 132: 1.36 1.26 -2.37; Zn 63: 1.66 1.19 1.81; In 21: 2.69 2.94 -1.60; In 8: 0.42 -0.66 -2.61; O 156: 1.00 -2.15 -1.23; O 74: -1.17 -1.81 1.52; O 140: 4.02 -1.12 0.07; In 1: 4.71 0.86 0.46; O 107: -0.26 1.35 2.38; O 100: -1.47 2.40 -0.34; O 126: 1.80 -0.67 2.24; O 162: -1.32 0.44 -2.81; O 79: -3.07 -0.24 -0.25; O 159: 4.95 1.61 -1.56; In 13: 3.36 -2.03 -1.68; In 44: -0.61 2.37 -2.25; O 163: 2.43 -1.17 -3.35; O 105: 3.80 3.87 -0.10; In 42: 2.71 0.90 -4.01; O 125: 0.77 3.81 -1.57; In 12: -2.94 -2.30 0.36; O 80: 2.10 2.90 2.58; O 139: 4.50 0.17 2.53", "nuclei": [{"nucleus": "²H of atom 167", "is": "an H on metal", "neighbours_(and_how_many_O_each_metal_has)": "In at 1.98 Å (5 O), In at 2.08 Å (4 O); nearest O at 2.63 and 2.67 Å", "C_Q_MHz": {"r²SCAN": 0.028, "LAK": 0.03, "HSE06": 0.03}, "η": {"r²SCAN": 0.59, "LAK": 0.59, "HSE06": 0.58}}, {"nucleus": "²H of atom 168", "is": "a hydroxyl's H", "neighbours_(and_how_many_O_each_metal_has)": "nearest O at 0.969 and 2.12 Å; its O has Zn at 1.98 Å (4 O), In at 2.23 Å (6 O), In at 2.27 Å (6 O)", "C_Q_MHz": {"r²SCAN": 0.29, "LAK": 0.29, "HSE06": 0.292}, "η": {"r²SCAN": 0.04, "LAK": 0.04, "HSE06": 0.04}}, {"nucleus": "¹⁷O of atom 89", "is": "a hydroxyl's O", "neighbours_(and_how_many_O_each_metal_has)": "Zn at 1.98 Å (4 O), In at 2.23 Å (6 O), In at 2.27 Å (6 O); H at 0.969 Å", "from_the_defect_Å": 0.97, "in_the_perfect_film": "Zn at 1.86 Å (5 O), In at 2.04 Å (5 O), In at 2.09 Å (5 O)", "moved_from_there_Å": 0.1, "in_the_perfect_film_in_r²SCAN": {"C_Q_MHz": 4.71, "η": 0.2}, "C_Q_MHz": {"r²SCAN": -5.87, "LAK": -6.22, "HSE06": -5.86}, "η": {"r²SCAN": 0.23, "LAK": 0.18, "HSE06": 0.24}}, {"nucleus": "¹¹⁵In of atom 9", "is": "the nearest metal to an H on metal", "neighbours": "O at 2.08, 2.10, 2.11, 2.14 and 2.63 Å; H at 1.98 Å; nearest metal In at 3.31 Å", "from_the_defect_Å": 1.98, "in_the_perfect_film": "O at 2.08, 2.08, 2.09, 2.11 and 2.15 Å; nearest metal Zn at 3.16 Å", "moved_from_there_Å": 0.21, "in_the_perfect_film_in_r²SCAN": {"C_Q_MHz": 205, "η": 0.46}, "C_Q_MHz": {"r²SCAN": 198, "LAK": 197, "HSE06": 208}, "η": {"r²SCAN": 0.79, "LAK": 0.79, "HSE06": 0.79}}], "other_atoms_within_4_Å": {"columns": "the atom (and its neighbours), its distance from the defect in Å, C_Q in MHz in the perfect film in r²SCAN, the same here in r²SCAN, LAK and HSE06, and η here in r²SCAN", "rows": ["In 11 (4 O and 1 H, was 5 O) 2.08 209 -159 -159 -167 0.74", "O 132 (In4) 2.12 3.22 2.92 2.67 3.16 0.54", "Zn 63 (4 O, was 5 O) 2.41 -30.9 30.6 31.0 30.9 0.55", "In 21 (6 O, was 5 O) 2.53 158 -213 -211 -226 0.98", "In 8 (5 O, was 6 O) 2.57 -169 291 289 305 0.65", "O 156 (In4) 2.59 1.84 -1.99 -1.84 -2.13 0.77", "O 74 (In4, was In3) 2.63 3.43 3.70 3.41 3.94 0.67", "O 140 (In3) 2.65 4.83 5.28 4.97 5.49 0.54", "In 1 (6 O, was 5 O) 2.69 176 289 288 304 0.37", "O 107 (In2Zn2) 2.75 -2.09 -2.15 -1.97 -2.32 0.60", "O 100 (In3) 2.83 4.61 5.27 4.77 5.64 0.71", "O 126 (In2Zn, was In2Zn2) 2.95 -2.89 5.69 5.31 5.92 0.79", "O 162 (In4) 2.99 -0.74 1.68 1.47 1.83 0.60", "O 79 (In4) 3.06 2.31 2.03 1.86 2.17 0.94", "O 159 (In4, was In3) 3.08 2.98 2.29 2.18 2.41 0.40", "In 13 (5 O) 3.21 214 224 224 237 0.59", "In 44 (5 O) 3.22 181 157 156 168 0.95", "O 163 (In3Zn) 3.43 2.62 2.91 2.74 2.99 0.28", "O 105 (In2Zn2) 3.55 2.41 2.57 2.41 2.69 0.52", "In 42 (5 O) 3.56 228 257 254 270 0.88", "O 125 (In3) 3.57 2.86 4.13 3.65 4.48 0.25", "In 12 (5 O) 3.75 -74 -105 -105 -114 0.45", "O 80 (In2Zn2) 3.77 1.82 1.40 1.37 1.37 0.61", "O 139 (In4) 3.84 -1.20 -1.82 -1.67 -1.96 0.93"]}, "run_times": ["r²SCAN ground state, with core levels and field gradients, in VASP, 2 runs (168 to 169 atoms): 639 to 861 s each on 16 vCPUs (AMD EPYC).", "LAK ground state, with core levels and field gradients, in VASP (169 atoms): 750 s on 16 vCPUs (AMD EPYC).", "HSE06 ground state, with core levels and field gradients, in VASP (169 atoms): 2,465 s on 16 vCPUs (Intel Xeon)."]}